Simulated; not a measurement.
{"material": "amorphous SiO₂/largely crystalline HfO₂ with an oxide layer of 50% Mo and 50% Ti", "family": "dipole layers between amorphous silica and largely crystalline hafnia", "design": {"dopant": "Mo", "codopant": "Ti", "share": 50}, "added_cations_1e14_per_cm2": {"Mo": 3.63, "Ti": 3.63}, "method": "Learned potentials made this structure. NEP89 quenched the two films, and PET-MAD relaxed them, and then, with every mass set to 25 u, melted the middle of the stack at 5000 K, held it at 3200 K for 4.5 ps, cooled it to 1400 K in 9 ps and then to 100 K, and relaxed it. r²SCAN at 500 eV (PAW, Γ point, dipole correction) then relaxed it for up to 12 steps, towards 0.12 eV/Å. Atoms tagged 0 stayed where the potentials put them, and those tagged 2 moved as one body. The undoped stacks' and crystalline oxides' values were calculated beforehand in the DFT code, with the same PAW files. A threshold shift is the vacuum step of a blank, which is the same stack with a layer of HfO₂, less this stack's.", "check_against_measurements": "This method missed its check: for six elements, differences between mean shifts were 0.32 V off, where 0.25 was allowed and predicting no change gives 0.44. That supports a large change's direction, and not its size. The other quantities are unchecked. No measured shift was compared for Mo. Measured with Ti alone, in other stacks: about +0.25 V for 1 nm of its oxide (Maeng et al., Applied Physics Letters 96, 082905, 2010).", "limits": "There is no silicon channel, gate metal or fixed charge, and the layer was put at the interface by hand. The potentials have no explicit long-range electrostatics. PET-MAD's energies favour large dipoles more than r²SCAN's do, so it probably exaggerates differences between layers. The slab's free faces can set its gap. The melt's height is fixed by an assumed volume for each oxide, which the added thickness mostly repeats.", "note": "This is one small glass. Its step scatters from glass to glass by 0.6 to 1.2 V, depending on the layer, so only the mean of many is a prediction. A state's shares are as the DFT code divides it among the atoms, and another division would give other shares.", "zero_of_the_shifts": "The blank only adds HfO₂ to HfO₂, which should shift nothing, yet its vacuum step lies 0.26 ± 0.05 V from that of the stack with no layer, for an unknown cause. So the zero of these shifts is unsure by about that much, and those from the blank were mostly more negative than the measured ones.", "threshold_shift_of_all_cells_V": {"mean": -0.268, "standard_error": 0.067, "cells": 127, "mean_from_the_stack_with_no_layer": -0.002}, "r2SCAN": {"vacuum_step_hafnia_less_silica_eV": -1.494, "slab_gap_eV": 2.862, "highest_filled_state_shares": {"O": 0.95, "Si": 0.01, "Hf": 0.03, "Ti": 0.01, "Mo": 0.01}, "lowest_empty_state_shares": {"O": 0.38, "Si": 0.01, "Hf": 0.03, "Ti": 0.03, "Mo": 0.55}, "threshold_shift_V": -0.208, "largest_force_left_eV_per_angstrom": 0.586, "dopants": {"Mo": {"effective_coordination_number": 4.11, "oxygen_bond_angstrom": 1.785, "share_of_its_oxygens_on_Si": 0.35, "share_of_its_oxygens_on_Hf": 0.35}, "Ti": {"effective_coordination_number": 4.6, "oxygen_bond_angstrom": 1.893, "share_of_its_oxygens_on_Si": 0.17, "share_of_its_oxygens_on_Hf": 0.56}}, "Si_O_Si_bridges": 43, "oxygens_on_one_Si": 10, "O_O_bonds": 0}, "structure_from_the_learned_potentials": {"cell_angstrom": [10.5, 10.5, 30.0], "elements": "O O O O O Si Si Si Si O Si Si O O O O O O O O Si Si O O Si Si O O O O Si O O Si Si O O Si O O Si Si Si Si O Si O O O O O O Si Si O O O Si O O O O O Si O O O O O Si O O Hf O Hf Hf Hf Hf O O O O O O O O O O O Hf O O O O O O O O O O O O O O Hf Hf Hf O O O O O Hf Hf Hf O O O O O Hf Hf Hf Hf Hf Hf O Hf O Hf Hf O O O O O Hf Hf O O Hf O O O O O O O O O Ti O O Mo O O O O O O Ti O Mo Ti Mo Ti O Mo O O O O", "tags": "0110100111100100111001010110001111000011111110111000011100000000001110012211112111212112212221211212122112122121212112121221222211221111212221121111111111111111111111111111", "positions_angstrom": [[1.5, 6.109, 8.797], [7.058, 3.664, 15.491], [10.189, 1.626, 14.59], [9.453, 1.032, 5.47], [6.853, 8.427, 15.385], [4.208, 8.184, 6.475], [9.647, 2.476, 6.265], [9.699, 5.397, 13.639], [0.24, 7.845, 11.76], [4.312, 9.904, 11.14], [8.125, 4.568, 9.657], [3.072, 6.487, 8.664], [7.533, 4.379, 8.166], [0.245, 4.221, 14.003], [8.498, 3.562, 5.852], [2.8, 2.696, 7.789], [2.439, 1.664, 10.223], [1.269, 2.422, 12.55], [4.273, 7.824, 12.549], [9.347, 2.106, 7.828], [7.524, 4.675, 6.58], [0.836, 2.675, 14.12], [7.769, 8.031, 7.909], [3.791, 3.132, 12.139], [6.704, 9.218, 7.939], [10.455, 6.444, 9.038], [8.398, 4.843, 12.83], [3.265, 4.152, 5.705], [8.193, 6.123, 6.196], [9.105, 8.671, 5.669], [2.647, 1.994, 11.824], [6.623, 2.49, 12.908], [9.215, 0.25, 9.923], [7.411, 2.032, 11.536], [9.963, 10.041, 5.982], [0.976, 9.902, 5.462], [5.645, 8.907, 6.754], [2.952, 1.328, 8.654], [6.368, 1.099, 10.71], [4.18, 4.71, 14.476], [7.126, 5.668, 12.178], [3.204, 6.997, 11.652], [9.02, 10.279, 11.469], [4.184, 4.547, 12.822], [1.853, 7.863, 11.734], [2.338, 2.895, 6.233], [8.714, 1.248, 12.125], [3.674, 6.737, 10.141], [7.402, 5.713, 10.571], [3.351, 7.867, 7.828], [0.69, 3.065, 6.1], [9.98, 10.101, 7.604], [4.397, 5.188, 6.343], [5.325, 0.024, 10.069], [5.987, 9.223, 9.379], [5.668, 4.978, 12.361], [5.934, 4.643, 6.14], [2.359, 10.478, 6.077], [3.961, 5.355, 7.911], [3.424, 9.337, 5.655], [2.252, 0.192, 7.709], [2.692, 1.472, 5.482], [4.458, 0.77, 8.917], [8.807, 7.499, 6.802], [10.143, 7.243, 7.665], [4.354, 6.725, 5.728], [7.753, 9.389, 11.9], [9.655, 5.063, 9.352], [7.918, 3.193, 10.511], [9.003, 0.622, 8.385], [7.481, 0.161, 7.956], [10.2, 7.401, 10.307], [3.854, 5.058, 24.109], [5.004, 3.307, 24.534], [8.188, 8.288, 20.474], [5.465, 10.356, 19.221], [5.504, 6.88, 19.02], [3.261, 2.082, 16.764], [10.254, 3.316, 24.538], [10.331, 9.411, 11.927], [1.55, 6.939, 20.927], [1.377, 3.165, 20.867], [2.562, 3.314, 24.485], [3.368, 0.131, 16.657], [5.325, 5.058, 22.72], [0.034, 7.059, 17.221], [9.415, 4.428, 17.765], [5.324, 8.56, 22.718], [10.251, 10.315, 24.533], [7.974, 1.722, 20.394], [7.809, 10.314, 24.483], [7.851, 8.564, 22.526], [5.325, 1.561, 22.715], [9.568, 1.476, 19.113], [2.56, 10.311, 24.48], [1.592, 1.814, 18.455], [3.964, 10.316, 20.693], [2.604, 1.566, 22.525], [8.892, 9.996, 17.166], [2.602, 8.565, 22.521], [6.863, 8.524, 18.938], [5.002, 10.31, 24.53], [4.999, 6.808, 24.533], [1.318, 4.907, 18.937], [7.802, 5.041, 20.448], [1.19, 10.316, 23.007], [2.774, 1.518, 20.326], [7.853, 5.062, 22.528], [10.25, 6.812, 24.534], [9.011, 6.55, 20.052], [7.808, 6.817, 24.484], [3.887, 3.506, 20.201], [6.443, 3.31, 23.008], [2.302, 9.097, 16.439], [1.193, 3.317, 23.01], [1.757, 8.964, 18.445], [9.146, 3.538, 20.427], [7.854, 1.566, 22.527], [6.567, 6.809, 20.89], [7.812, 3.314, 24.485], [2.511, 5.137, 20.429], [3.852, 8.559, 24.106], [9.102, 8.563, 24.111], [0.199, 3.315, 19.119], [6.439, 6.81, 23.009], [9.106, 5.062, 24.112], [2.558, 6.815, 24.476], [3.858, 1.56, 24.109], [6.326, 4.928, 19.032], [0.152, 10.357, 18.522], [6.441, 10.311, 23.008], [0.074, 8.565, 22.721], [0.648, 10.152, 16.341], [6.65, 3.252, 20.941], [2.683, 7.042, 15.763], [3.897, 6.53, 20.084], [9.106, 1.565, 24.112], [2.725, 8.608, 20.255], [0.076, 1.569, 22.722], [2.603, 5.06, 22.523], [1.188, 6.814, 23.005], [9.61, 9.357, 19.793], [1.437, 10.414, 20.631], [0.074, 5.064, 22.719], [7.132, 7.066, 12.97], [3.138, 0.752, 12.771], [6.62, 1.749, 18.947], [5.648, 9.961, 13.629], [10.286, 6.724, 12.87], [4.885, 1.917, 15.295], [7.283, 9.04, 17.026], [2.959, 9.242, 14.379], [4.157, 1.446, 18.783], [9.23, 6.019, 16.93], [6.915, 10.371, 20.801], [2.452, 4.512, 16.73], [7.753, 6.883, 17.354], [2.035, 2.491, 15.199], [3.014, 5.56, 12.354], [4.823, 6.238, 17.162], [5.33, 3.206, 19.031], [9.162, 5.904, 15.102], [6.54, 2.231, 14.763], [9.487, 0.135, 15.39], [3.602, 5.562, 16.048], [7.364, 8.725, 13.639], [9.06, 9.322, 14.289], [4.046, 9.649, 13.028], [4.654, 3.491, 17.397], [6.011, 10.19, 17.27], [7.668, 0.946, 15.25], [4.338, 8.619, 18.883]]}, "structure_after_r2SCAN": {"cell_angstrom": [10.5, 10.5, 30.0], "elements": "O O O O O Si Si Si Si O Si Si O O O O O O O O Si Si O O Si Si O O O O Si O O Si Si O O Si O O Si Si Si Si O Si O O O O O O Si Si O O O Si O O O O O Si O O O O O Si O O Hf O Hf Hf Hf Hf O O O O O O O O O O O Hf O O O O O O O O O O O O O O Hf Hf Hf O O O O O Hf Hf Hf O O O O O Hf Hf Hf Hf Hf Hf O Hf O Hf Hf O O O O O Hf Hf O O Hf O O O O O O O O O Ti O O Mo O O O O O O Ti O Mo Ti Mo Ti O Mo O O O O", "tags": "0110100111100100111001010110001111000011111110111000011100000000001110012211112111212112212221211212122112122121212112121221222211221111212221121111111111111111111111111111", "positions_angstrom": [[1.5, 6.109, 8.797], [7.133, 3.319, 15.499], [9.915, 1.756, 14.421], [9.453, 1.032, 5.47], [6.362, 8.61, 15.187], [4.208, 8.184, 6.475], [9.647, 2.476, 6.265], [9.53, 5.478, 13.523], [0.19, 7.92, 11.732], [4.246, 9.952, 11.091], [8.101, 4.617, 9.652], [3.072, 6.487, 8.664], [7.533, 4.379, 8.166], [0.075, 4.3, 13.815], [8.498, 3.562, 5.852], [2.8, 2.696, 7.789], [2.367, 1.637, 10.166], [1.044, 2.434, 12.33], [4.192, 7.898, 12.549], [9.347, 2.106, 7.828], [7.524, 4.675, 6.58], [0.588, 2.739, 13.876], [7.769, 8.031, 7.909], [3.62, 3.136, 12.084], [6.704, 9.218, 7.939], [10.462, 6.48, 9.045], [8.226, 4.904, 12.748], [3.265, 4.152, 5.705], [8.193, 6.123, 6.196], [9.105, 8.671, 5.669], [2.487, 1.987, 11.757], [6.562, 2.557, 12.828], [9.241, 0.28, 9.917], [7.367, 2.067, 11.477], [9.963, 10.041, 5.982], [0.976, 9.902, 5.462], [5.645, 8.907, 6.754], [2.952, 1.328, 8.654], [6.351, 1.116, 10.655], [4.118, 4.768, 14.339], [6.97, 5.726, 12.079], [3.14, 7.07, 11.638], [8.969, 10.308, 11.437], [4.056, 4.561, 12.706], [1.802, 7.957, 11.756], [2.338, 2.895, 6.233], [8.636, 1.262, 12.094], [3.65, 6.795, 10.142], [7.306, 5.765, 10.486], [3.351, 7.867, 7.828], [0.69, 3.065, 6.1], [9.98, 10.101, 7.604], [4.397, 5.188, 6.343], [5.312, 0.015, 10.051], [5.981, 9.21, 9.378], [5.524, 4.995, 12.19], [5.934, 4.643, 6.14], [2.359, 10.478, 6.077], [3.961, 5.355, 7.911], [3.424, 9.337, 5.655], [2.252, 0.192, 7.709], [2.692, 1.472, 5.482], [4.458, 0.77, 8.917], [8.807, 7.499, 6.802], [10.143, 7.243, 7.665], [4.354, 6.725, 5.728], [7.704, 9.399, 11.812], [9.632, 5.127, 9.402], [7.908, 3.236, 10.495], [9.003, 0.622, 8.385], [7.481, 0.161, 7.956], [10.212, 7.51, 10.253], [3.474, 5.551, 23.668], [4.624, 3.8, 24.093], [7.751, 8.902, 20.056], [5.06, 10.849, 18.71], [5.165, 7.354, 18.636], [3.135, 2.489, 16.389], [9.874, 3.809, 24.097], [10.271, 9.475, 11.968], [1.157, 7.372, 20.501], [1.081, 3.683, 20.468], [2.182, 3.807, 24.044], [3.044, 0.544, 16.669], [4.945, 5.551, 22.279], [0.177, 7.418, 16.76], [9.0, 5.172, 17.847], [4.944, 9.053, 22.277], [9.871, 10.808, 24.092], [7.713, 2.085, 19.927], [7.429, 10.807, 24.043], [7.471, 9.056, 22.085], [4.945, 2.054, 22.274], [9.171, 2.146, 18.461], [2.18, 10.804, 24.04], [1.216, 2.177, 18.227], [3.535, 10.696, 20.125], [2.224, 2.059, 22.085], [8.817, 10.381, 16.944], [2.222, 9.058, 22.08], [6.438, 9.019, 18.461], [4.622, 10.803, 24.09], [4.619, 7.301, 24.092], [1.094, 5.334, 18.498], [7.639, 5.552, 19.986], [0.81, 10.809, 22.567], [2.426, 1.992, 19.946], [7.473, 5.555, 22.088], [9.87, 7.306, 24.093], [8.717, 7.234, 19.774], [7.428, 7.31, 24.043], [3.618, 4.068, 19.812], [6.063, 3.803, 22.568], [2.34, 9.284, 16.47], [0.813, 3.81, 22.569], [1.234, 9.343, 18.288], [8.872, 3.946, 20.18], [7.474, 2.059, 22.086], [6.255, 7.327, 20.462], [7.432, 3.807, 24.044], [2.225, 5.611, 20.018], [3.472, 9.052, 23.666], [8.722, 9.056, 23.671], [-0.131, 3.807, 18.798], [6.059, 7.303, 22.568], [8.726, 5.556, 23.672], [2.178, 7.308, 24.036], [3.478, 2.053, 23.668], [6.085, 5.466, 18.668], [-0.145, 10.934, 18.372], [6.061, 10.804, 22.567], [-0.306, 9.058, 22.281], [0.617, 10.252, 15.982], [6.346, 3.727, 20.461], [2.569, 7.116, 15.55], [3.566, 7.138, 19.788], [8.726, 2.058, 23.672], [2.372, 8.957, 19.878], [-0.304, 2.062, 22.281], [2.223, 5.553, 22.083], [0.808, 7.307, 22.564], [8.899, 10.493, 19.722], [0.999, 10.959, 20.291], [-0.306, 5.557, 22.279], [6.962, 7.114, 12.884], [2.9, 0.731, 12.708], [6.32, 2.186, 18.526], [5.601, 10.234, 13.37], [10.163, 6.782, 12.779], [4.68, 2.084, 15.02], [7.038, 9.607, 16.513], [3.168, 9.396, 14.528], [3.889, 2.058, 18.47], [9.216, 6.58, 16.703], [6.357, 10.836, 20.382], [2.2, 4.566, 16.369], [7.944, 7.7, 17.017], [1.846, 2.572, 14.86], [2.91, 5.617, 12.283], [4.654, 6.572, 16.869], [5.124, 3.71, 18.724], [8.986, 5.976, 14.987], [6.414, 2.075, 14.617], [9.541, 0.109, 15.192], [3.466, 5.647, 15.853], [7.248, 8.782, 13.539], [8.9, 9.111, 14.323], [3.988, 9.739, 12.977], [4.499, 4.0, 16.991], [5.754, 10.755, 16.82], [7.45, 0.618, 14.929], [3.818, 8.997, 18.158]]}, "run_times": ["melt and quench of 2 cells with the learned potential PET-MAD, 64 runs (172 atoms): 2,129 to 6,232 s each on 4 vCPUs (AMD EPYC, Intel Xeon).", "r²SCAN relaxation, 128 runs (172 atoms): 163 to 1,168 s each on 16 vCPUs (AMD EPYC, Intel Xeon).", "HSE06 single point, 4 runs (172 atoms): 788 to 1,011 s each on 16 vCPUs (AMD EPYC)."]}